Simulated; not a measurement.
{"formula": "Ag3InF8", "space_group": "P1", "property": "magnetic ground state among collinear orders", "method": {"name": "r²SCAN", "program": "dft", "known_error": "On insulators without a U in our tests, it told rightly whether a magnet has a net moment or is an antiferromagnet in 124 of 135, missed measured ordered moments by 0.4 μB on average, and gave an order to 9 of 22 that really have none. Its competing phases and elements may have used one too. Put on one zero, their energies agreed within 0.13 meV per atom in nine of ten, but about one magnetic run in fifty ended in another state."}, "notes": ["The moments are spins alone, and a site's is that within a sphere whose radius is about 0.4 of its atom's shortest bond.", "A label such as Ag2 counts that element's sites, in the structure's order."], "caution": "Some of these results are doubtful; see the notes after them.", "values": {"magnetic_order": "antiferromagnetic", "kind_of_order_is_decided_in_this_method": true, "net_moment_μB_per_formula_unit": 0.0, "site_moments_μB": {"Ag2": [0.56, -0.56], "Ag3": [0.42, -0.42], "Ag1": [0.06, -0.06], "F8": [0.18, -0.18], "F2": [0.18, -0.18], "F6": [0.06, -0.06], "F1": [0.07, -0.07], "F4": [0.09, -0.09], "F7": [0.08, -0.08]}, "list_of_orders_from_another_structure_or_filling": [{"order": "spins opposed in 1/4 of the Ag–Ag pairs at 3.48 Å, half at 4.36 Å, half at 4.41 Å and 3/4 at 5.27 Å", "energy_meV_per_magnetic_atom": -2.3}, {"order": "parallel spins", "energy_meV_per_magnetic_atom": 0}, {"order": "spins opposed in none of the Ag–Ag pairs at 3.48 Å, none at 4.36 Å, all at 4.41 Å and none at 5.27 Å", "energy_meV_per_magnetic_atom": 3.4}, {"order": "spins opposed in half of the Ag–Ag pairs at 3.48 Å, none at 4.36 Å, none at 4.41 Å and half at 5.27 Å", "energy_meV_per_magnetic_atom": 9.7}]}, "structure": {"cell": {"a": 5.51, "b": 6.142, "c": 6.743, "alpha": 88.45, "beta": 87.12, "gamma": 63.69}, "sites": [["Ag", "1a", 0, 0, 0], ["Ag", "1a", 0.0008, 0.4886, 0.2507], ["Ag", "1a", 0.4933, 0.9981, 0.4943], ["In", "1a", 0.9852, 0.5216, 0.7461], ["F", "1a", 0.1884, 0.134, 0.7388], ["F", "1a", 0.2015, 0.1057, 0.2588], ["F", "1a", 0.222, 0.5729, 0.9437], ["F", "1a", 0.2361, 0.4817, 0.491], ["F", "1a", 0.7013, 0.551, 0.553], ["F", "1a", 0.7846, 0.9071, 0.7342], ["F", "1a", 0.7941, 0.4547, 0.0036], ["F", "1a", 0.7974, 0.8773, 0.2523]], "relaxed_in": "r²SCAN", "starting_structure": "a calculated one from the Alexandria database"}, "ground_state": {"method": "r²SCAN", "program": "dft", "energy_above_hull_meV_per_atom": 78}, "notes_on_the_results": {"notes": ["By their coarse meshes of k-points, the list's energies can be several meV off.", "The runs in the list of orders had another structure, spin state or filling of the orbitals than the ground state, so their energies don't measure the coupling of its spins.", "The crystal's relaxation began in space group C222 with 12 atoms in the primitive cell, and didn't keep that symmetry.", "Spins are parallel out to 3.52 Å, and opposed in all of the Ag2–Ag3 pairs at 5.13 Å and in all at 5.30 Å. The spins form (111) layers 1.0 to 3.1 Å apart, two up and two down.", "This is the lowest state found from 12 collinear starts. The list's distances and energies, per magnetic atom, are from rougher runs with fewer k-points, on the structure to which parallel spins first relaxed. The order that ends lowest has none at 3.48 Å and all at 5.27 Å opposed. With the two compared states relaxed and with the full k-points, this state lies 5.7 meV per magnetic atom below parallel spins. The list leaves out further states, from +12.0 up. The atoms that count as magnetic here are 2/3 of the Ag.", "Parallel spins gain 35 meV per magnetic atom by a distortion that changes the crystal's symmetry, to which an opposed order led, and the comparison allows for that.", "Without a U, the gap in r²SCAN of a compound with moments on an open d shell can be several times too narrow."]}}